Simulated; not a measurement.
{"series": "Core levels after a step on amorphous InGaZnO₄ with 6.9 OH per nm²: HfL₄ binds at O–H and loses L as HL", "what_changes": "the ligand L", "about": "These values are gathered from the members' own records, and the series may have further members that aren't given here. A pair of members is compared in the methods that have both. The methods disagree on it if two put it in opposite orders, each by more than any stated margin, and it's otherwise too close to tell if one is within that margin. Signs are counted likewise. A percentage is null where the mean size is within the margin. Agreement between methods doesn't show that they're right.", "quantities": [{"quantity": "Hf 4f7/2 binding energy from the clean face's vacuum level, in eV", "methods_and_checks": ["Plane-wave PAW DFT in VASP 6.6.1, as the difference of total energies with and without a core hole, corrected on a surface for the hole's periodic images. Each functional takes the same structure, which r²SCAN+rVV10 in our DFT code relaxed, mostly from a learned potential's proposal. Each element's binding energies are tied to one measured line, so the functionals' agreement on their size shows little, and it's their changes between members that test them. The runs have a frozen core, and on our test molecules r²SCAN's 2p shifts of Al, Si, P and S were on average 6 to 7% larger than all-electron PySCF's, by up to 0.6 eV, and some metals' were off by as large a share or more. A small shift whose initial- and final-state parts nearly cancel can be off by a larger one. A member with unlike atoms of an element gives the sort that its note names. Unless the quantity names an element, that atom can be of another element from one member to the next, as the one that binds comes first. Outside metals each face has its own zero, its vacuum level, so a change of binding energy between faces includes that of their potentials, and spectra wouldn't show it as it stands. Members can differ in their site and coverage, and their own records have the known errors."], "members": [{"member": "Cl", "note": "4f7/2 of Hf in Cl3Hf, bonded to 3 Cl, and to 2 O of the surface; its own record has a doubt; its sort is unchecked against measurements", "r²SCAN": 22.02, "HSE06": 22.07, "PBEsol": 21.56}, {"member": "NMe₂", "note": "4f7/2 of Hf in C6H18HfN3, bonded to 3 N, and to 2 O of the surface; its own record has a doubt; its sort is unchecked against measurements", "r²SCAN": 20.27, "HSE06": 20.29, "PBEsol": 19.93}], "agreement": {"margin": 0.1, "all methods": {"on_each_member's_sign": {"agree": 2, "disagree": 0}, "on_each_pair's_order": {"agree": 1, "disagree": 0}}, "HSE06 against r²SCAN": {"on_each_member's_sign": {"agree": 2, "disagree": 0}, "on_each_pair's_order": {"agree": 1, "disagree": 0}, "mean_difference": 0.035, "mean_absolute_difference_as_percent_of_the_mean_size": 0.2, "mean_absolute_difference_in_changes_between_members_as_percent_of_their_mean_size": 1.7}, "PBEsol against r²SCAN": {"on_each_member's_sign": {"agree": 2, "disagree": 0}, "on_each_pair's_order": {"agree": 1, "disagree": 0}, "mean_difference": -0.4, "mean_absolute_difference_as_percent_of_the_mean_size": 1.9, "mean_absolute_difference_in_changes_between_members_as_percent_of_their_mean_size": 6.9}}}, {"quantity": "shift from the substrate's own line, of a surface atom that the species has changed, in eV", "methods_and_checks": ["Plane-wave PAW DFT in VASP 6.6.1, as the difference of total energies with and without a core hole, corrected on a surface for the hole's periodic images. Each functional takes the same structure, which r²SCAN+rVV10 in our DFT code relaxed, mostly from a learned potential's proposal. Each element's binding energies are tied to one measured line, so the functionals' agreement on their size shows little, and it's their changes between members that test them. The runs have a frozen core, and on our test molecules r²SCAN's 2p shifts of Al, Si, P and S were on average 6 to 7% larger than all-electron PySCF's, by up to 0.6 eV, and some metals' were off by as large a share or more. A small shift whose initial- and final-state parts nearly cancel can be off by a larger one. A member with unlike atoms of an element gives the sort that its note names. Unless the quantity names an element, that atom can be of another element from one member to the next, as the one that binds comes first. Outside metals each face has its own zero, its vacuum level, so a change of binding energy between faces includes that of their potentials, and spectra wouldn't show it as it stands. Members can differ in their site and coverage, and their own records have the known errors."], "members": [{"member": "Cl", "note": "1s of surface O bonded to Ga, and to Hf of the species; its own record has a doubt; its sort is unchecked against measurements", "r²SCAN": 1.1, "HSE06": 1.13, "PBEsol": 1.03}, {"member": "NMe₂", "note": "1s of surface O bonded to Ga, and to Hf of the species; its own record has a doubt; its sort is unchecked against measurements", "r²SCAN": 0.33, "HSE06": 0.34, "PBEsol": 0.3}], "agreement": {"margin": 0.1, "all methods": {"on_each_member's_sign": {"agree": 2, "disagree": 0}, "on_each_pair's_order": {"agree": 1, "disagree": 0}}, "HSE06 against r²SCAN": {"on_each_member's_sign": {"agree": 2, "disagree": 0}, "on_each_pair's_order": {"agree": 1, "disagree": 0}, "mean_difference": 0.02, "mean_absolute_difference_as_percent_of_the_mean_size": 2.8, "mean_absolute_difference_in_changes_between_members_as_percent_of_their_mean_size": 2.6}, "PBEsol against r²SCAN": {"on_each_member's_sign": {"agree": 2, "disagree": 0}, "on_each_pair's_order": {"agree": 1, "disagree": 0}, "mean_difference": -0.05, "mean_absolute_difference_as_percent_of_the_mean_size": 7.0, "mean_absolute_difference_in_changes_between_members_as_percent_of_their_mean_size": 5.2}}}]}